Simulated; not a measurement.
{"formula": "Sr2Mn3Bi2O2", "space_group": "I4/mmm", "property": "phonon-limited electrical resistivity", "method": {"name": "An attempt at harmonic phonons and their coupling to each spin's electrons by linear response in PBEsol, without spin–orbit coupling, and then at the Boltzmann equation with the spins held as they came out, whose result our own script scales to the converged plasma energies", "program": "dft"}, "notes": ["Magnons and disorder of the spins are left out. They add to the resistivity and mix the two spins' currents, the more so the nearer the ordering temperature is, which isn't calculated here. Spin–orbit coupling, which mixes the spins, is left out too, and may matter with Bi.", "These numbers are for spins that are held in order, which can itself make directions differ. If the real crystal orders only below 300 K, or not at all, then at 300 K its current isn't polarised, and any disordered moments may scatter more than the phonons do.", "It's in PBEsol since we don't run r²SCAN's linear response on magnets.", "The remaining notes are on the crystal's structure and ground state.", "r²SCAN can give a metal moments that are too large, or that the real one lacks, and can choose the wrong order.", "r²SCAN's large moments on Mn made several metals' volumes over 5% too large in our tests."], "caution": "Some of these results are doubtful; see the notes after them.", "structure": {"cell": {"a": 4.264, "c": 20.61}, "sites": [["Sr", "4e", 0, 0, 0.4226], ["Mn", "2a", 0, 0, 0], ["Mn", "4d", 0, 0.5, 0.25], ["Bi", "4e", 0, 0, 0.1623], ["O", "4c", 0, 0.5, 0]], "relaxed_in": "r²SCAN", "starting_structure": "a calculated one from the Materials Project"}, "values": {"resistivity_300K_microohm_cm": null}, "ground_state": {"method": "r²SCAN", "program": "dft", "energy_above_hull_meV_per_atom": 4, "magnetic_order": "antiferromagnetic"}, "notes_on_the_results": {"notes": ["No value is given. It is a semimetal or a poor metal, with a plasma energy of 1.40 eV and 0.54 states per eV per atom in PBEsol for both spins together, whose few or slow carriers depend too much on the functional and the mesh.", "The run's numbers follow all the same. They may be far off.", "The DFT code relaxed the crystal again in PBEsol, starting from the ground state's magnetic order, where its volume is 7.2% smaller. The moments within its atoms' spheres are 14% below the ground state's. Linear response gave its harmonic phonons and their coupling to each spin's electrons, on a mesh that stands for a supercell 12 Å wide.", "With the spins held as they came out, the Boltzmann equation gives a perfect crystal 346 μΩ cm from phonons at 300 K, as the inverse of its mean conductivity. It is 220 along a, 281 along b and 1780 along c. The mean free path, weighted by the current, is 2.69 nm. That is so short that a real crystal's resistivity would begin to saturate.", "Carriers, in PBEsol: those of each spin have a plasma energy of 0.99 eV and 0.27 states per eV per atom, with λ = 0.39 and λ_tr = 0.79. λ_tr counts each collision by how much it turns the current.", "The two spins conduct alike along every direction, so the current isn't polarised.", "By Drude's formula, the resistivity is scaled from the plasma energies on the Fermi surface's mesh to the converged ones. On half as many points along each axis of that mesh, it differs by up to 38%. For a spin that carries much of the current, the density of states on the mesh for the Fermi surface is 8% below the converged one, so λ is probably about as much too low. The phonons' own mesh wasn't refined. The phonons were calculated directly at none of the wavevectors that would double the magnetic cell, so an instability there could be missed.", "The remaining notes are on the crystal's structure and ground state.", "In its magnetic order, a distortion strains the crystal by up to 0.3%, which is averaged out in the structure that is given.", "The ground state's bands, in r²SCAN, touch or overlap only slightly, and that functional can close a real gap."], "on_the_method": {"known_error": "It leaves out magnons and disorder of the spins, and in our tests it gave 0.24 to 0.79 times the measured resistivities of seven magnets that are ordered at 300 K, and Fe's current a polarisation of 21%, against 77% measured in a film (arXiv:2412.20531). Those runs had passed the checks that this one failed."}}, "run_times": {"this_property": ["PBEsol single point (18 atoms, 30 k-points, spin-polarised): 14 s on 4 vCPUs (AMD EPYC).", "PBEsol single point (18 atoms, 280 k-points, spin-polarised): 17 s on 16 vCPUs (AMD EPYC).", "PBEsol relaxation (18 atoms, 98 k-points, spin-polarised, 6 steps): 20 s on 16 vCPUs (AMD EPYC).", "PBEsol DFPT electron–phonon coupling with its ground state and Boltzmann resistivity (18 atoms, 243 k-points, 9-point q-mesh, 4,608-point fine k- and q-mesh, spin-polarised): 5.7 h on 60 vCPUs (Intel Xeon).", "Together these used 342 vCPU-hours."]}}